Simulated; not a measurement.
{"formula": "Sr2GeS4", "space_group": "P2_1/m", "property": "Seebeck coefficient against doping and temperature", "of": {"carriers": "electrons"}, "method": {"name": "Boltzmann equation at a constant relaxation time, on r²SCAN's bands with spin–orbit coupling and without rVV10", "program": "The DFT code and BoltzTraP2 26.3.1"}, "notes": ["BoltzTraP2 interpolated the bands from 388 k-points that symmetry leaves distinct, and misses further points near the edges by about 1 meV.", "Each mass is that of one parabolic band with as many electrons and the same conductivity or Seebeck coefficient.", "The values without an axis are for grains of all orientations side by side. In so low a symmetry the axes are the conductivity's principal ones, which are found anew at each doping and temperature.", "While one sign of carrier conducts, the coefficient depends on how the relaxation time changes with energy, and not on its length. The second set of values has scattering in proportion to the density of states, which in doped crystals missed measurements by more, nearly always falling short, and sometimes had the wrong sign.", "The highest power factor is sought among the dopings of 10¹⁷ to 10²¹ per cm³ that give the coefficient the carriers' own sign, and leave the Fermi level within 0.5 eV of the gap.", "Doping only moves the Fermi level in the static crystal's bands, which is crude at 10²¹ per cm³. Phonon drag and polarons are left out, and whether the crystal can be so doped or so heated isn't calculated.", "The remaining notes are on the crystal's structure and ground state.", "The gap in r²SCAN+rVV10 is typically 20 to 30% too narrow, by our tests."], "caution": "Some of these results are doubtful; see the notes after them.", "structure": {"cell": {"a": 6.69, "b": 6.666, "c": 8.205, "beta": 108.2}, "sites": [["Sr", "2e", 0.2213, 0.25, 0.0534], ["Sr", "2e", 0.2671, 0.25, 0.5676], ["Ge", "2e", 0.7745, 0.25, 0.2002], ["S", "2e", 0.5814, 0.25, 0.375], ["S", "2e", 0.5991, 0.25, 0.9236], ["S", "4f", 0.0048, 0.0048, 0.7395]], "relaxed_in": "r²SCAN+rVV10", "starting_structure": "a calculated one from the Materials Project"}, "values": {"net_doping_per_cm3": [1e+18, 1e+19, 1e+20, 1e+21], "seebeck_coefficient_microvolt_per_K": {"300 K": [-534, -340, -168, -46], "600 K": [-636, -439, -247, -93], "900 K": [-694, -496, -301, -129]}, "seebeck_coefficient_with_scattering_by_density_of_states_microvolt_per_K": {"300 K": [-439, -247, -103, -5], "600 K": [-560, -364, -181, -32], "900 K": [-622, -424, -231, -64]}, "seebeck_coefficient_by_axis_microvolt_per_K": {"best conducting": {"300 K": [-538, -344, -170, -48], "600 K": [-640, -442, -250, -95], "900 K": [-696, -497, -302, -128]}, "second": {"300 K": [-549, -354, -176, -40], "600 K": [-640, -442, -248, -85], "900 K": [-692, -494, -298, -124]}, "third": {"300 K": [-469, -274, -107, -70], "600 K": [-591, -395, -214, -123], "900 K": [-691, -494, -307, -175]}}, "conductivity_over_relaxation_time_1e18_per_ohm_m_s": {"300 K": [0.028, 0.28, 2.6, 20], "600 K": [0.024, 0.24, 2.3, 19], "900 K": [0.021, 0.21, 2.0, 17]}, "conductivity_over_relaxation_time_by_axis_1e18_per_ohm_m_s": {"best conducting": {"300 K": [0.044, 0.44, 4.2, 33], "600 K": [0.039, 0.39, 3.8, 31], "900 K": [0.034, 0.34, 3.3, 28]}, "second": {"300 K": [0.031, 0.31, 3.1, 24], "600 K": [0.029, 0.29, 2.8, 22], "900 K": [0.025, 0.25, 2.4, 20]}, "third": {"300 K": [0.0097, 0.092, 0.61, 2.9], "600 K": [0.0052, 0.051, 0.44, 3.0], "900 K": [0.004, 0.039, 0.37, 3.2]}}, "fermi_level_above_the_conduction_band_bottom_eV": {"300 K": [-0.09, -0.03, 0.05, 0.22], "600 K": [-0.24, -0.12, 0.0, 0.2], "900 K": [-0.43, -0.25, -0.06, 0.17]}, "conductivity_mass_in_electron_masses": {"300 K": [1.0, 1.0, 1.1, 1.4], "600 K": [1.2, 1.2, 1.2, 1.5], "900 K": [1.3, 1.3, 1.4, 1.7]}, "seebeck_mass_in_electron_masses": {"300 K": [1.4, 1.4, 1.6, 1.6], "600 K": [1.5, 1.5, 1.5, 1.6], "900 K": [1.6, 1.6, 1.6, 1.7]}, "highest_power_factor_over_relaxation_time_1e10_W_per_m_K2_s": {"300 K": 7.6, "600 K": 18, "900 K": 29}, "doping_at_that_power_factor_per_cm3": {"300 K": 1e+20, "600 K": 4e+20, "900 K": 7e+20}, "seebeck_coefficient_at_that_power_factor_microvolt_per_K": {"300 K": -142, "600 K": -151, "900 K": -154}, "gap_of_these_bands_eV": 2.78}, "ground_state": {"method": "r²SCAN+rVV10", "program": "dft", "energy_above_hull_meV_per_atom": 0, "magnetic_order": "none"}, "notes_on_the_results": {"notes": ["The bands have a gap of 2.78 eV, against a gap of 2.79 eV without spin–orbit coupling.", "Within 0.3 eV of their bottom, the conduction bands have minima at the zone-boundary point k = (0.5, 0, 0) (one valley) and at a point near k = (0.37, 0, 0) (2 valleys, 0.21 eV higher). Here k is in the reciprocal axes of the conventional cell. Valleys with a barrier of under 15 meV between them count as one."], "on_the_method": {"known_error": "In our only tests with gaps over 1 eV in r²SCAN, on three oxides and TiCoSb, whose gaps reach 2.2 eV, it fell short of all 14 measured coefficients, typically by a third."}}, "run_times": {"this_property": ["r²SCAN single point (14 atoms, 24 k-points): 16 s on 4 vCPUs (Intel Xeon).", "r²SCAN single point (14 atoms, 120 k-points): 7 s on 16 vCPUs (AMD EPYC).", "r²SCAN single point with band energies (14 atoms, 24 k-points, bands at 76 k-points): 11 s on 16 vCPUs (AMD EPYC).", "r²SCAN single point with band energies (14 atoms, 24 k-points, bands at 21 k-points): 22 s on 4 vCPUs (Intel Xeon).", "r²SCAN+SOC single point with band energies, 3 runs (14 atoms, 24 k-points): from 23 s (bands at 39 k-points) to 78 s (bands at 213 k-points) on 16 vCPUs (AMD EPYC), summing to 2.6 min.", "BoltzTraP2, band interpolation and Boltzmann transport (14 atoms, 12 bands, 388 irreducible k-points): 6 s on 4 vCPUs (AMD EPYC).", "BoltzTraP2, band interpolation and search for valleys (14 atoms, 12 bands, 388 irreducible k-points): 4 s on 4 vCPUs (AMD EPYC).", "Together these used 50 vCPU-minutes."]}}